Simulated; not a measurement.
{"formula": "C14H12BF2NO2", "space_group": "Cc", "property": "effective masses", "method": {"name": "r²SCAN+rVV10 without spin–orbit coupling or phonons, as the bare bands' conductivity masses, averaged over each edge's carriers at 300 K", "program": "The DFT code and BoltzTraP2 26.3.1"}, "notes": ["A carrier's mass is the harmonic mean over directions.", "The distance to the next band is the least at one k-point, among the states within 0.1 eV of the edge.", "Values are capped at 50 mₑ. A heavier mass is only rough, and the interpolation's noise can make it far too light.", "Coordinates of k are in the reciprocal axes of the conventional cell.", "The remaining notes are on the crystal's structure and ground state.", "In a crystal of molecules, the gap in r²SCAN+rVV10 was typically 35 to 45% narrower than by G₀W₀ in our tests."], "structure": {"cell": {"a": 18.853, "b": 6.193, "c": 12.678, "beta": 125.51}, "sites": [["C", "4a", 0, 0.033, 0], ["C", "4a", 0.0369, 0.1873, 0.3783], ["C", "4a", 0.0472, -0.0061, 0.4453], ["C", "4a", 0.0799, 0.2123, 0.3192], ["C", "4a", 0.1027, 0.169, 0.955], ["C", "4a", 0.135, 0.0501, 0.3313], ["C", "4a", 0.1471, 0.1403, 0.8997], ["C", "4a", 0.225, 0.3273, 0.6991], ["C", "4a", 0.318, 0.3691, 0.5908], ["C", "4a", 0.3154, 0.4663, 0.1639], ["C", "4a", 0.3583, 0.271, 0.1817], ["C", "4a", 0.3637, 0.401, 0.5371], ["C", "4a", 0.4038, 0.2403, 0.1287], ["C", "4a", 0.4075, 0.4055, 0.0568], ["H", "4a", -0.0001, 0.1895, 0.0385], ["H", "4a", 0.0712, 0.3606, 0.2676], ["H", "4a", 0.1101, 0.3158, 1.0071], ["H", "4a", 0.1705, 0.0736, 0.2887], ["H", "4a", 0.1776, 0.298, 0.5956], ["H", "4a", 0.1917, 0.2633, 0.9106], ["H", "4a", 0.1906, 0.355, 0.7429], ["H", "4a", 0.2689, 0.1894, 0.7444], ["H", "4a", 0.2846, 0.2173, 0.5743], ["H", "4a", 0.356, 0.1458, 0.2392], ["H", "4a", 0.3636, 0.2756, 0.4775], ["H", "4a", 0.4381, 0.0898, 0.1457], ["B", "4a", 0.4659, 0.1413, 0.9651], ["O", "4a", 0.2726, 0.4793, 0.22], ["O", "4a", 0.4859, 0.1557, 0.8707], ["N", "4a", 0.457, 0.3739, 0.0062], ["F", "4a", 0.0335, 0.4648, 0.5773], ["F", "4a", 0.3888, 0.0284, 0.9114]], "relaxed_in": "r²SCAN+rVV10", "starting_structure": "a measured one from the Crystallography Open Database"}, "values": {"electron_mass_mₑ": 12, "electron_masses_by_direction_mₑ": {"at 11° from [10−1]": 6.0, "at 15° from [101]": 20, "along b": 23}, "electron_density_of_states_mass_mₑ": 11, "effective_density_of_conduction_states_at_300_K_per_cm3": 9.7e+20, "conduction_bottom_at": "near k = (1, 0.34, 0)", "distance_to_the_next_conduction_band_eV": 0.0, "hole_mass_mₑ": 7.7, "hole_masses_by_direction_mₑ": {"at 5° from c": 2.9, "at 5° from the normal to the bc plane": 28, "along b": "over 50"}, "hole_density_of_states_mass_mₑ": 11, "effective_density_of_valence_states_at_300_K_per_cm3": 9.1e+20, "valence_top_at": "zone-boundary point k = (1, 0, 0)", "distance_to_the_next_valence_band_eV": 0.0}, "ground_state": {"method": "r²SCAN+rVV10", "program": "dft", "energy_above_hull_meV_per_atom": 203, "magnetic_order": "none"}, "notes_on_the_results": {"notes": ["The conduction band comes within 0.02 eV of its bottom at the zone-boundary point k = (0.5, 0.5, 0) too.", "The valence band comes within 0.02 eV of its top at the zone-boundary point k = (0.5, 0.5, 0) too.", "Holes, whose edge lies at the zone-boundary point k = (1, 0, 0): 2.90 mₑ at 5° from c, 28.3 at 5° from the normal to the bc plane and 150 along b, with a harmonic mean of 7.75. Their band comes within 0.02 eV of that edge at the zone-boundary point k = (0.5, 0.5, 0), where the gap counts as direct. Their density-of-states mass, with all bands and valleys, is 11.0 mₑ. At the edge's own wavevector, the next band lies 0.19 eV lower. Among the states within 0.1 eV of the edge, that vertical distance falls to zero.", "The remaining notes are on the crystal's structure and ground state.", "Its volume ends 7% smaller than in the measured structure from which it began. The calculation leaves out thermal and zero-point expansion."], "on_the_method": {"known_error": "We have no test on crystals of molecules or on bands as narrow as its electrons' and holes', whose masses depend strongly on the functional, and whose real carriers often hop as small polarons."}}, "run_times": {"this_property": ["r²SCAN+rVV10 single point with band energies, 7 runs (64 atoms, 24 k-points): from 20 s (bands at 16 k-points) to 95 s (bands at 320 k-points) on 16 vCPUs, summing to 6.0 min.", "BoltzTraP2, band interpolation and Boltzmann transport (64 atoms, 4 bands, 367 irreducible k-points): 9 s on 4 vCPUs (Intel Xeon).", "Together these used 96 vCPU-minutes."]}}